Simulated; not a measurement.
{"formula": "BaSrZn2SnSi", "space_group": "P3m1", "property": "band gap", "method": {"name": "HSE06, without phonons or spin–orbit coupling", "program": "dft", "known_error": "In our tests HSE06 closed several narrow gaps, of up to 0.3 eV, and an optical one of 0.75 eV. A zero can also be false where the real crystal has a lower symmetry."}, "structure": {"cell": {"a": 4.49, "c": 9.525}, "sites": [["Ba", "1a", 0, 0, 0], ["Sr", "1a", 0, 0, 0.4793], ["Zn", "1b", "1/3", "2/3", 0.2529], ["Zn", "1c", "2/3", "1/3", 0.7256], ["Sn", "1b", "1/3", "2/3", 0.7282], ["Si", "1c", "2/3", "1/3", 0.249]], "relaxed_in": "r²SCAN", "starting_structure": "a calculated one from the Open Quantum Materials Database"}, "values": {"band_gap_eV": 0.0, "band_gap_with_spin_orbit_eV": null}, "ground_state": {"method": "r²SCAN", "program": "dft", "energy_above_hull_meV_per_atom": 43, "band_gap_eV": 0.0, "band_gap_with_spin_orbit_eV": 0.0, "magnetic_order": "none"}, "notes_on_the_results": {"notes": ["HSE06 with spin–orbit coupling wasn't run, since so plain a metal would have no gap with it either."]}, "run_times": {"this_property": ["HSE06 single point with band energies (6 atoms, 108 k-points, bands at 2 k-points): 18 s on 16 vCPUs (AMD EPYC)."]}}